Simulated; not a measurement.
{"formula": "Sn7GeO16", "space_group": "Immm", "property": "dielectric response", "method": {"name": "r²SCAN perturbation theory, at 0 K", "program": "dft", "known_error": "In our tests against measurements, in r²SCAN, electronic permittivities of main-group and closed-shell compounds were typically 4% too high (65 crystals), and static ones under 20 were 4% off (85, mostly measured at room temperature)."}, "notes": ["The indices and the reflectance, at normal incidence, hold well below the gap and above the vibrations, and the polarisability is by Clausius and Mossotti's relation. A single permittivity is a mean over directions, and the single index and the reflectance follow from the mean electronic permittivity. The principal indices are listed lowest first, and the birefringence is their spread.", "Tensors have x along a and y in the plane of a and b, and a Born tensor is that of the atom at its site's listed position, with a row for each direction of the field. An element's sites are numbered in the structure's order.", "The listed frequencies are harmonic, at Γ and transverse, with each degenerate set given once. Stability away from Γ wasn't calculated.", "The values leave out spin–orbit coupling.", "The remaining notes are on the crystal's structure and ground state.", "The gap of an oxide of Zn, Cd, In or tetravalent Sn in r²SCAN is often half the real one."], "structure": {"cell": {"a": 6.671, "b": 6.682, "c": 12.634}, "sites": [["Sn", "2a", 0, 0, 0], ["Sn", "4i", 0, 0, 0.2544], ["Sn", "4j", 0.5, 0, 0.1233], ["Sn", "4j", 0.5, 0, 0.3765], ["Ge", "2c", 0.5, 0.5, 0], ["O", "4e", 0.3035, 0, 0], ["O", "4f", 0.2051, 0.5, 0], ["O", "8l", 0, 0.1872, 0.3849], ["O", "8l", 0, 0.1944, 0.1268], ["O", "8m", 0.3064, 0, 0.2491]], "relaxed_in": "r²SCAN", "starting_structure": "an ordered model of a disordered alloy, made by putting other elements into a structure from the Materials Project or the Crystallography Open Database and relaxing it with the learned potential PET-OMat"}, "values": {"static_permittivity": 11.9, "electronic_permittivity": 4.13, "ionic_permittivity": 7.8, "refractive_index": 2.03, "principal_refractive_indices": [2.003, 2.006, 2.089], "birefringence": 0.087, "reflectance_below_the_gap": 0.116, "electronic_polarisability_Å3_per_formula_unit": 34.3, "static_permittivity_tensor": [[13.1, 0, 0], [0, 12.8, 0], [0, 0, 9.86]], "electronic_permittivity_tensor": [[4.03, 0, 0], [0, 4.01, 0], [0, 0, 4.36]], "born_charges_e": [{"site": "Sn1", "mean": 4.26, "tensor": [[4.54, 0, 0], [0, 3.73, 0], [0, 0, 4.5]]}, {"site": "Sn2", "mean": 4.27, "tensor": [[4.56, 0, 0], [0, 3.64, 0], [0, 0, 4.6]]}, {"site": "Sn3", "mean": 4.3, "tensor": [[3.75, 0, 0], [0, 4.64, 0], [0, 0, 4.5]]}, {"site": "Sn4", "mean": 4.23, "tensor": [[3.71, 0, 0], [0, 4.52, 0], [0, 0, 4.47]]}, {"site": "Ge", "mean": 4.37, "tensor": [[4.89, 0, 0], [0, 3.62, 0], [0, 0, 4.59]]}, {"site": "O1", "mean": -2.12, "tensor": [[-2.77, 0, 0], [0, -1.37, 0], [0, 0, -2.23]]}, {"site": "O2", "mean": -2.14, "tensor": [[-2.97, 0, 0], [0, -1.3, 0], [0, 0, -2.15]]}, {"site": "O3", "mean": -2.15, "tensor": [[-1.37, 0, 0], [0, -2.76, 0.17], [0, 0.12, -2.32]]}, {"site": "O4", "mean": -2.13, "tensor": [[-1.35, 0, 0], [0, -2.77, 0.04], [0, 0.03, -2.27]]}, {"site": "O5", "mean": -2.14, "tensor": [[-2.77, 0, 0.05], [0, -1.37, 0], [0, 0, -2.28]]}], "infrared_active_frequencies_cm-1": [107, 113, 151, 155, 192, 209, 212, 233, 243, 251, 251, 268, 283, 289, 321, 322, 326, 455, 512, 515, 526, 540, 543, 548, 571, 584, 603, 609, 625, 648, 709, 743, 755], "permittivity_that_each_adds": [0.0, 0.0, 0.03, 0.0, 0.15, 0.08, 0.16, 0.0, 1.82, 1.53, 0.0, 0.21, 0.76, 0.08, 0.0, 0.0, 0.03, 1.72, 0.06, 0.11, 0.05, 0.02, 0.01, 0.01, 0.02, 0.12, 0.25, 0.37, 0.0, 0.22, 0.0, 0.0, 0.0], "other_optical_frequencies_cm-1": [98, 100, 121, 134, 179, 191, 206, 227, 233, 236, 250, 259, 261, 283, 293, 293, 303, 307, 322, 386, 447, 483, 506, 519, 542, 544, 551, 577, 595, 598, 605, 631, 692, 742, 751, 785], "highest_polar_longitudinal_frequency_cm-1": 764}, "ground_state": {"method": "r²SCAN", "program": "dft", "energy_above_hull_meV_per_atom": 20, "magnetic_order": "none"}, "notes_on_the_results": {"notes": ["Of the 7.80 that the ions add to the mean permittivity, 1.82 comes from the vibration at 243 cm⁻¹ (kinetic energy 84% O), 1.72 from that at 455 cm⁻¹ (78% O and 16% Sn) and 1.53 from that at 251 cm⁻¹ (70% O and 30% Sn). The lowest vibration that adds 0.1 or more is at 192 cm⁻¹ (54% Ge, 34% Sn and 12% O), and adds 0.15. The polar vibrations' mean frequency, weighted by what each adds and taken over inverse squares, is 294 cm⁻¹.", "The lowest optical vibration's kinetic energy is 94% Sn, and the highest one's 100% O.", "The structure's symmetry forbids piezoelectricity."]}, "run_times": {"this_property": ["r²SCAN DFPT Γ-point phonons, permittivity and Born charges with their ground state (24 atoms, 72 k-points, further k-points of its own for the field's response): 2.2 min on 16 vCPUs (AMD EPYC)."]}}